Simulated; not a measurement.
{"formula": "SrZnNi(PO4)2", "space_group": "P-1", "property": "magnetic ground state among collinear orders", "method": {"name": "r²SCAN+U (U = 2.4 eV on Ni)", "program": "dft", "known_error": "On oxides and halides with a U in our tests, it told rightly whether a magnet has a net moment or is an antiferromagnet in 158 of 184, missed measured ordered moments by 0.3 μB on average, and gave an order to 10 of 11 that really have none."}, "notes": ["The moments are spins alone, and a site's is that within a sphere whose radius is about 0.4 of its atom's shortest bond.", "A label such as O2 counts that element's sites, in the structure's order.", "In our tests on oxides of divalent Mn or Ni, the gap in r²SCAN with a U was mostly too narrow, by up to 1.8 eV."], "caution": "Some of these results are doubtful; see the notes after them.", "values": {"magnetic_order": "antiferromagnetic", "kind_of_order_is_decided_in_this_method": true, "net_moment_μB_per_formula_unit": 0.0, "site_moments_μB": {"Ni": [1.71, -1.71], "O2": [0.05, -0.05], "O3": [0.03, -0.03], "O7": [0.03, -0.03], "O8": [0.03, -0.03]}, "list_of_orders": [{"order": "the ground state's order (spins opposed in none of the Ni–Ni pairs at 3.05 Å, none at 4.51 Å, all at 4.68 Å and none at 7.68 Å)", "energy_meV_per_magnetic_atom": -1.2}, {"order": "spins opposed in none of the Ni–Ni pairs at 3.05 Å, none at 4.51 Å, all at 4.68 Å and all at 7.68 Å", "energy_meV_per_magnetic_atom": -1.2}, {"order": "spins opposed in none of the Ni–Ni pairs at 3.05 Å, all at 4.51 Å, all at 4.68 Å and none at 7.68 Å", "energy_meV_per_magnetic_atom": -1.2}, {"order": "spins opposed in none of the Ni–Ni pairs at 3.05 Å, all at 4.51 Å, all at 4.68 Å and all at 7.68 Å", "energy_meV_per_magnetic_atom": -1.2}, {"order": "parallel spins", "energy_meV_per_magnetic_atom": 0}, {"order": "spins opposed in all of the Ni–Ni pairs at 3.05 Å, none at 4.51 Å, none at 4.68 Å and all at 7.68 Å", "energy_meV_per_magnetic_atom": 0.3}]}, "structure": {"cell": {"a": 5.418, "b": 6.843, "c": 9.263, "alpha": 110.66, "beta": 101.72, "gamma": 97.95}, "sites": [["Sr", "2i", 0.2552, 0.2016, 0.4491], ["Zn", "2i", 0.4865, 0.3859, 0.144], ["Ni", "2i", 0.1382, 0.8534, 0.0607], ["P", "2i", 0.1002, 0.5758, 0.2636], ["P", "2i", 0.3429, 0.0222, 0.8015], ["O", "2i", 0.1219, 0.4095, 0.1016], ["O", "2i", 0.121, 0.9522, 0.8685], ["O", "2i", 0.159, 0.8005, 0.2629], ["O", "2i", 0.1721, 0.4734, 0.7125], ["O", "2i", 0.2394, 0.9991, 0.6311], ["O", "2i", 0.3045, 0.5525, 0.3935], ["O", "2i", 0.451, 0.1171, 0.1936], ["O", "2i", 0.5014, 0.2526, 0.9199]], "relaxed_in": "r²SCAN+U (U = 2.4 eV on Ni)", "starting_structure": "a calculated one from the Open Quantum Materials Database"}, "ground_state": {"method": "r²SCAN+U", "program": "dft", "energy_above_hull_meV_per_atom": 3}, "notes_on_the_results": {"notes": ["By their coarse meshes of k-points, the list's energies can be several meV off.", "Spins are parallel out to 4.51 Å, and opposed in all of the Ni–Ni pairs at 4.68 Å and in all at 5.42 Å. The spins form (101) layers 1.6 to 2.4 Å apart, two up and two down.", "This is the lowest state found from 17 collinear starts. The list's distances and energies, per Ni, are from rougher runs with fewer k-points, on the structure relaxed from parallel spins. With the full k-points, and relaxed only where that promised a gain, this state lies 1.2 meV per Ni below parallel spins. The list leaves out further states, from 0.0 up."]}}